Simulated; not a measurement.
{"formula": "La5Ge3", "space_group": "P6_3/mcm", "property": "Raman spectrum", "method": {"name": "harmonic modes at Γ, from force constants by displacements in r²SCAN", "program": "The DFT code, with our own scripts for the modes and their symmetries", "known_error": "In our tests on 8 metals, half of 23 measured Raman lines were met within 2.1%, but three were 13 to 15% off; none of those crystals had an imaginary mode at Γ."}, "notes": ["Only a few kinds of bond are examined in naming a mode's motion, so it may also stretch others.", "The lines' areas aren't calculated.", "Scattering by magnons is left out.", "A negative frequency is an imaginary one.", "The k-points can move a metal's low modes far: in our tests a denser mesh raised one by half in one metal, and made a large imaginary one real in another."], "caution": "Some of these results are doubtful; see the notes after them.", "values": {"lines_allowed_by_symmetry": 10, "strongest_line_cm-1": null, "strongest_line_percent_of_area": null, "strongest_line_efficiency_1e-9_per_cm_per_sr": null, "total_efficiency_1e-9_per_cm_per_sr": null, "lines": [{"frequency_cm-1": -38, "symmetry": "E1g", "kinetic_energy_and_motion": "La 83%, Ge 17%"}, {"frequency_cm-1": 50, "symmetry": "E2g", "kinetic_energy_and_motion": "La 99%"}, {"frequency_cm-1": 64, "symmetry": "E2g", "kinetic_energy_and_motion": "La 81%, Ge 19%"}, {"frequency_cm-1": 68, "symmetry": "E1g", "kinetic_energy_and_motion": "La 95%"}, {"frequency_cm-1": 73, "symmetry": "A1g", "kinetic_energy_and_motion": "La 88%"}, {"frequency_cm-1": 108, "symmetry": "E1g", "kinetic_energy_and_motion": "Ge 78%, La 22%; stretches La–Ge"}, {"frequency_cm-1": 112, "symmetry": "E2g", "kinetic_energy_and_motion": "La 79%, Ge 21%"}, {"frequency_cm-1": 141, "symmetry": "E2g", "kinetic_energy_and_motion": "Ge 95%; stretches La–Ge"}, {"frequency_cm-1": 142, "symmetry": "A1g", "kinetic_energy_and_motion": "Ge 88%; stretches La–Ge"}, {"frequency_cm-1": 154, "symmetry": "E2g", "kinetic_energy_and_motion": "Ge 65%, La 35%; stretches La–Ge"}], "optical_modes_by_where_symmetry_allows_them": {"Raman": "2A1g + 3E1g + 5E2g", "infrared": "2A2u + 4E1u", "neither Raman nor infrared": "3A2g + B1g + 3B1u + 2B2g + 2B2u + 3E2u"}}, "structure": {"cell": {"a": 9.028, "c": 6.955}, "sites": [["La", "4d", "1/3", "2/3", 0], ["La", "6g", 0.2502, 0, 0.25], ["Ge", "6g", 0.6091, 0, 0.25]], "relaxed_in": "r²SCAN", "starting_structure": "a calculated one from the Materials Project"}, "ground_state": {"method": "r²SCAN", "program": "dft", "energy_above_hull_meV_per_atom": 45, "magnetic_order": "ferromagnetic", "kind_of_order_is_decided_in_this_method": false}, "notes_on_the_results": {"notes": ["In r²SCAN the crystal has no gap, so any laser would be in resonance.", "An imaginary frequency means that in r²SCAN the crystal would distort along that vibration. Moving the atoms along the vibration at 38i cm⁻¹ would lower the space group to C2/c or C2/m, or further, depending on how its components are combined.", "Its harmonic spectrum, by frozen waves, has a mode of 37i cm⁻¹ at Γ, so the crystal may distort at 0 K, and all of this is for the undistorted structure. r²SCAN can invent an imaginary mode in a magnetic metal: in our test it gave a stable ferromagnet (hcp Co) a large one, in two programs.", "The remaining notes are on the crystal's structure and ground state.", "The magnetic order is undecided, since a rougher run with opposed spins, which are slight within the atomic spheres, ended near or below parallel spins and wasn't followed up. DFT often gives a metal weak moments that the real one lacks, so this one's may not be real."]}, "run_times": {"this_property": ["r²SCAN finite-difference Γ-point phonons with their ground state (16 atoms, 252 k-points, spin-polarised): 13 min on 16 vCPUs (AMD EPYC)."]}}